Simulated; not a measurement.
{"material": "amorphous Ti₀.₈P₀.₂O₂.₁ on Ge", "family": "amorphous insulators on silicon, germanium and other cubic channels", "design": {"channel": "Ge", "host": "Ti", "guest": "P", "share": 0.2, "nitrogen": 0}, "what": "one periodic stack of amorphous Ti₀.₈P₀.₂O₂.₁ and Ge(001), with two interfaces", "formula": "Ti32Ge88O100P8", "method": "A stack is periodic, with two abrupt interfaces on Ge(001), and has no native oxide, interlayer, hydrogen or fixed charge. The insulator has just enough extra anions to take the electrons of the faces' cut bonds. The insulator was melted and quenched between the faces by the learned potential PET-MAD, with every mass set to 25 u, under restraints that keep the channel whole, its back bonds free of anions, the anions apart and the film unpolarised. Then r²SCAN relaxed it for up to about eight steps at one k-point, with the channel's inner planes held, and lined up the two sides by the potentials at their atoms. The insulator's edges are medians over 6 cells of the glass alone, which PET-MAD quenched and r²SCAN relaxed. They are from PBE0 with 1/ε∞ of exact exchange, in one snapshot of PET-MAD's zero-point and 300 K vibrations. The channel's edges are HSE06's at r²SCAN's lattice, with the valence edge raised as spin–orbit coupling raises r²SCAN's. The code is our DFT code, but for the channel's lattice and spin–orbit shift and the glass's ε∞, which are VASP's.", "check_against_measurements": {"summary": "This method failed its check, against internal photoemission from one group on 12 channels and photoemission from seven groups on silicon. Between channels, a change in the insulator's conduction edge over the channel's valence edge was 0.68 eV off (root mean square), where 0.5 was allowed and predicting no change gives 0.70. A change of insulator was 0.69 eV off for electrons, against 0.64, and 0.87 for holes, against 0.92. Without silica, both were about twice as far off as predicting no change. Against internal photoemission, the conduction edges of insulators other than silica lay 0.5 eV too low on silicon, on average, and 0.5 eV too high on germanium. Barriers for holes were 0.7 eV too high on average, and Al₂O₃'s and HfO₂'s on silicon 0.9 to 2.3 eV too high. Nine of the alloy channels weren't compared, SiGe among them. The channel's gap, which the barrier for electrons subtracts, is unchecked, as are the density, the permittivity and the bonds.", "properties": {}}, "caveats": ["The potential feels no long-range field, and it sets where the ions near the interface end up, and so the interface's dipole. Melting eight pairs again in r²SCAN moved their mean barriers by up to 0.7 eV, and the standard errors leave that out.", "A stack has a gap if r²SCAN gives it over 0.3 eV at its one k-point. The others are averaged in, and the mean is unsound if they are the majority.", "By our own rule, a cell is partly crystallised if its cations' strongest Bragg peak is over half a perfect crystal's. Glassy ones have 0.15 to 0.4 of it, and some lie between.", "The hybrid's gaps of these glasses can miss those of real films by about 2 eV either way. Silica's is 9.9 eV against a measured 8.9 (Afanas'ev and Stesmans, 2000)."], "this_stack": {"electron_barrier_ev": 2.06, "hole_barrier_ev": 2.67, "r2scan_gap_at_one_k_point_ev": 0.676}, "mean_of_all_stacks": {"electron_barrier_ev": 1.644, "hole_barrier_ev": 3.087, "percent_with_a_gap": 100.0}, "partly_crystallised": false, "strongest_bragg_peak_of_the_cations": 0.199, "mean_atom_of_the_channel_faces": {"bonds_to_insulator_anions": 1.875, "bonds_to_insulator_cations": 0.0, "bonds_along_the_face": 0.0, "share_with_under_four_bonds": 0.125}, "largest_force_left_ev_angstrom": 0.187, "quench_ps": 14.1, "structure_from_learned_potential": {"lattice_angstrom": [[11.361, 0.0, 0.0], [0.0, 11.361, 0.0], [0.0, 0.0, 33.274]], "sites_fractional": [["Ge", 0.991, 0.9799, 0.4361], ["Ge", 0.2724, 0.2595, 0.4206], ["Ge", 0.0193, 0.5236, 0.4238], ["Ge", 0.229, 0.7259, 0.4264], ["Ge", 0.5282, 0.0202, 0.4247], ["Ge", 0.7361, 0.2288, 0.4294], ["Ge", 0.4788, 0.4624, 0.4234], ["Ge", 0.7712, 0.7603, 0.4446], ["Ge", 0.1271, 0.3766, 0.3833], ["Ge", 0.3857, 0.1228, 0.3807], ["Ge", 0.1228, 0.8757, 0.3865], ["Ge", 0.3771, 0.6209, 0.3848], ["Ge", 0.6321, 0.3678, 0.3831], ["Ge", 0.8819, 0.1186, 0.3885], ["Ge", 0.6408, 0.8654, 0.3888], ["Ge", 0.871, 0.638, 0.3864], ["Ge", 0.9992, 0.2484, 0.3436], ["Ge", 0.25, 0.9986, 0.3429], ["Ge", 0.9998, 0.7523, 0.3421], ["Ge", 0.2513, 0.5007, 0.341], ["Ge", 0.5046, 0.2511, 0.3396], ["Ge", 0.7524, 0.9988, 0.3437], ["Ge", 0.5042, 0.7529, 0.3443], ["Ge", 0.7542, 0.5038, 0.3434], ["Ge", 0.125, 0.125, 0.2988], ["Ge", 0.375, 0.375, 0.2988], ["Ge", 0.125, 0.625, 0.2988], ["Ge", 0.375, 0.875, 0.2988], ["Ge", 0.625, 0.125, 0.2988], ["Ge", 0.875, 0.375, 0.2988], ["Ge", 0.625, 0.625, 0.2988], ["Ge", 0.875, 0.875, 0.2988], ["Ge", 0.0, 0.0, 0.2561], ["Ge", 0.25, 0.25, 0.2561], ["Ge", 0.0, 0.5, 0.2561], ["Ge", 0.25, 0.75, 0.2561], ["Ge", 0.5, 0.0, 0.2561], ["Ge", 0.75, 0.25, 0.2561], ["Ge", 0.5, 0.5, 0.2561], ["Ge", 0.75, 0.75, 0.2561], ["Ge", 0.125, 0.375, 0.2134], ["Ge", 0.375, 0.125, 0.2134], ["Ge", 0.125, 0.875, 0.2134], ["Ge", 0.375, 0.625, 0.2134], ["Ge", 0.625, 0.375, 0.2134], ["Ge", 0.875, 0.125, 0.2134], ["Ge", 0.625, 0.875, 0.2134], ["Ge", 0.875, 0.625, 0.2134], ["Ge", 0.0, 0.25, 0.1707], ["Ge", 0.25, 0.0, 0.1707], ["Ge", 0.0, 0.75, 0.1707], ["Ge", 0.25, 0.5, 0.1707], ["Ge", 0.5, 0.25, 0.1707], ["Ge", 0.75, 0.0, 0.1707], ["Ge", 0.5, 0.75, 0.1707], ["Ge", 0.75, 0.5, 0.1707], ["Ge", 0.125, 0.125, 0.128], ["Ge", 0.375, 0.375, 0.128], ["Ge", 0.125, 0.625, 0.128], ["Ge", 0.375, 0.875, 0.128], ["Ge", 0.625, 0.125, 0.128], ["Ge", 0.875, 0.375, 0.128], ["Ge", 0.625, 0.625, 0.128], ["Ge", 0.875, 0.875, 0.128], ["Ge", 0.0001, 0.0013, 0.085], ["Ge", 0.2445, 0.254, 0.0828], ["Ge", 0.0029, 0.4939, 0.0834], ["Ge", 0.2474, 0.7483, 0.0872], ["Ge", 0.5062, 0.9974, 0.0868], ["Ge", 0.7437, 0.2555, 0.0864], ["Ge", 0.4962, 0.5013, 0.0842], ["Ge", 0.7537, 0.7459, 0.0848], ["Ge", 0.1271, 0.3797, 0.035], ["Ge", 0.378, 0.1215, 0.0469], ["Ge", 0.1223, 0.8682, 0.0447], ["Ge", 0.3513, 0.6101, 0.0444], ["Ge", 0.617, 0.3732, 0.0411], ["Ge", 0.8699, 0.1299, 0.0469], ["Ge", 0.6288, 0.8704, 0.0443], ["Ge", 0.8729, 0.6167, 0.0418], ["Ge", 0.9643, 0.2655, 0.9994], ["Ge", 0.2785, 0.971, 0.0085], ["Ge", 0.0135, 0.7292, 0.0009], ["Ge", 0.2342, 0.5206, 0.9826], ["Ge", 0.5181, 0.2154, 0.0009], ["Ge", 0.7437, 0.012, 0.0034], ["Ge", 0.4751, 0.7539, 0.012], ["Ge", 0.7517, 0.4865, 0.9966], ["O", 0.6267, 0.0757, 0.674], ["O", 0.5257, 0.1218, 0.7876], ["P", 0.8778, 0.9755, 0.6278], ["Ti", 0.3972, 0.7802, 0.7188], ["Ti", 0.5202, 0.9968, 0.8335], ["O", 0.9292, 0.1404, 0.8498], ["O", 0.1271, 0.6208, 0.4447], ["O", 0.0555, 0.3326, 0.7327], ["O", 0.91, 0.4676, 0.6873], ["O", 0.7892, 0.5445, 0.6024], ["O", 0.1565, 0.4877, 0.7839], ["O", 0.3361, 0.5412, 0.6199], ["O", 0.4504, 0.3191, 0.7595], ["O", 0.3269, 0.6783, 0.6847], ["O", 0.5262, 0.8086, 0.8122], ["O", 0.1235, 0.9369, 0.8276], ["O", 0.219, 0.1602, 0.4555], ["O", 0.9553, 0.3518, 0.8228], ["O", 0.2764, 0.1158, 0.8854], ["O", 0.3442, 0.0059, 0.8188], ["O", 0.034, 0.631, 0.7423], ["O", 0.0435, 0.018, 0.9027], ["O", 0.5091, 0.6767, 0.7403], ["O", 0.2642, 0.264, 0.527], ["O", 0.5787, 0.5861, 0.8785], ["Ti", 0.837, 0.7101, 0.6123], ["P", 0.7612, 0.9254, 0.786], ["O", 0.0277, 0.257, 0.4992], ["O", 0.3291, 0.4877, 0.73], ["O", 0.7843, 0.2814, 0.4755], ["Ti", 0.7555, 0.0948, 0.7025], ["O", 0.8446, 0.0823, 0.6017], ["Ti", 0.1968, 0.0176, 0.9162], ["O", 0.4643, 0.9708, 0.4695], ["O", 0.7104, 0.7679, 0.9199], ["O", 0.485, 0.2469, 0.9512], ["O", 0.8262, 0.4322, 0.7649], ["O", 0.9606, 0.2953, 0.8961], ["Ti", 0.5987, 0.6982, 0.7886], ["O", 0.4001, 0.2529, 0.8291], ["O", 0.7479, 0.2175, 0.9177], ["Ti", 0.6135, 0.4693, 0.8442], ["P", 0.9967, 0.2589, 0.8519], ["O", 0.7927, 0.8743, 0.6203], ["Ti", 0.9712, 0.9469, 0.8521], ["O", 0.4497, 0.9026, 0.6886], ["O", 0.6226, 0.5403, 0.5513], ["O", 0.2977, 0.2595, 0.6193], ["Ti", 0.2058, 0.355, 0.7506], ["O", 0.5546, 0.1099, 0.8695], ["Ti", 0.5999, 0.6584, 0.9262], ["O", 0.0865, 0.1836, 0.5706], ["O", 0.1288, 0.5147, 0.6707], ["Ti", 0.9447, 0.2129, 0.5933], ["O", 0.77, 0.704, 0.5569], ["Ti", 0.8543, 0.4913, 0.8144], ["O", 0.9454, 0.8112, 0.8771], ["Ti", 0.325, 0.9724, 0.5767], ["O", 0.7546, 0.0122, 0.7501], ["Ti", 0.516, 0.5848, 0.5126], ["O", 0.2845, 0.7855, 0.4708], ["Ti", 0.7752, 0.41, 0.716], ["O", 0.2244, 0.3082, 0.6888], ["O", 0.8088, 0.9885, 0.9567], ["O", 0.3709, 0.5729, 0.532], ["Ti", 0.0027, 0.6349, 0.6871], ["O", 0.5489, 0.4995, 0.4682], ["O", 0.217, 0.0532, 0.9694], ["O", 0.3899, 0.1654, 0.6798], ["O", 0.3229, 0.7703, 0.8521], ["O", 0.2734, 0.8724, 0.9143], ["P", 0.5007, 0.2506, 0.7962], ["O", 0.438, 0.7247, 0.9175], ["Ti", 0.2057, 0.296, 0.5723], ["Ti", 0.4144, 0.8416, 0.4964], ["O", 0.1283, 0.638, 0.9838], ["O", 0.4, 0.8556, 0.5497], ["O", 0.6786, 0.9703, 0.8188], ["Ti", 0.0431, 0.3715, 0.6804], ["O", 0.8298, 0.9879, 0.8867], ["O", 0.3061, 0.8395, 0.7578], ["Ti", 0.1456, 0.1423, 0.5042], ["O", 0.0059, 0.9449, 0.6205], ["O", 0.9566, 0.4578, 0.4648], ["O", 0.8616, 0.3769, 0.9789], ["O", 0.9927, 0.2735, 0.6422], ["Ti", 0.4854, 0.483, 0.7476], ["O", 0.4153, 0.386, 0.6677], ["Ti", 0.8476, 0.8517, 0.9204], ["O", 0.7107, 0.5173, 0.9461], ["Ti", 0.2622, 0.5751, 0.5735], ["O", 0.7256, 0.8023, 0.7713], ["O", 0.981, 0.5926, 0.8132], ["O", 0.1606, 0.7064, 0.7988], ["O", 0.1615, 0.4494, 0.5714], ["O", 0.7195, 0.5867, 0.8123], ["O", 0.7759, 0.4384, 0.8623], ["O", 0.8671, 0.0173, 0.6725], ["P", 0.0872, 0.6038, 0.7843], ["O", 0.235, 0.919, 0.617], ["P", 0.3365, 0.2791, 0.6629], ["O", 0.5293, 0.7322, 0.4922], ["O", 0.9408, 0.7932, 0.9612], ["O", 0.7744, 0.2515, 0.708], ["P", 0.3795, 0.8176, 0.8912], ["O", 0.8787, 0.306, 0.5596], ["O", 0.0991, 0.7508, 0.6691], ["O", 0.0481, 0.021, 0.4821], ["Ti", 0.9019, 0.3548, 0.5036], ["O", 0.4709, 0.9117, 0.8812], ["O", 0.9694, 0.1658, 0.96], ["Ti", 0.1147, 0.8104, 0.6189], ["O", 0.6071, 0.3203, 0.8105], ["O", 0.8802, 0.8749, 0.4473], ["O", 0.3874, 0.8704, 0.9906], ["P", 0.7561, 0.5684, 0.5578], ["Ti", 0.8821, 0.1274, 0.9131], ["O", 0.6279, 0.1091, 0.9909], ["O", 0.9417, 0.5326, 0.9155], ["O", 0.3719, 0.3625, 0.4422], ["Ti", 0.4763, 0.0365, 0.6606], ["Ti", 0.2471, 0.8506, 0.8096], ["O", 0.9808, 0.7221, 0.599], ["O", 0.4476, 0.037, 0.6086], ["O", 0.6247, 0.1288, 0.4444], ["O", 0.1277, 0.2375, 0.8481], ["O", 0.8272, 0.5036, 0.5266], ["O", 0.8864, 0.9256, 0.8024], ["Ti", 0.5855, 0.2254, 0.9066], ["O", 0.2266, 0.2284, 0.7786], ["O", 0.564, 0.3625, 0.8846], ["Ti", 0.8477, 0.4264, 0.9148], ["O", 0.511, 0.5332, 0.7991], ["O", 0.5608, 0.6615, 0.9812], ["O", 0.6243, 0.4663, 0.7195], ["Ti", 0.2712, 0.1542, 0.8307], ["Ti", 0.2976, 0.5281, 0.6724], ["O", 0.8665, 0.6867, 0.6691], ["O", 0.24, 0.0373, 0.5376], ["O", 0.1959, 0.7127, 0.5836]]}, "structure_after_r2scan": {"lattice_angstrom": [[11.361, 0.0, 0.0], [0.0, 11.361, 0.0], [0.0, 0.0, 33.274]], "sites_fractional": [["Ge", 0.9917, 0.9857, 0.4345], ["Ge", 0.2688, 0.2614, 0.4202], ["Ge", 0.0164, 0.5291, 0.4245], ["Ge", 0.231, 0.7314, 0.424], ["Ge", 0.5301, 0.0194, 0.4241], ["Ge", 0.7324, 0.2344, 0.4261], ["Ge", 0.4759, 0.4648, 0.4236], ["Ge", 0.7762, 0.7657, 0.4509], ["Ge", 0.1229, 0.3784, 0.3826], ["Ge", 0.3832, 0.1222, 0.3802], ["Ge", 0.123, 0.8796, 0.3857], ["Ge", 0.3779, 0.6227, 0.3844], ["Ge", 0.6271, 0.3723, 0.3821], ["Ge", 0.8812, 0.1227, 0.3881], ["Ge", 0.6438, 0.8602, 0.3872], ["Ge", 0.8622, 0.6419, 0.3856], ["Ge", 0.9983, 0.2488, 0.3425], ["Ge", 0.2497, 0.9987, 0.3417], ["Ge", 0.9984, 0.7524, 0.3426], ["Ge", 0.2508, 0.5016, 0.3414], ["Ge", 0.5032, 0.2506, 0.3397], ["Ge", 0.7528, 0.9989, 0.3439], ["Ge", 0.5042, 0.7528, 0.3431], ["Ge", 0.7532, 0.504, 0.3422], ["Ge", 0.125, 0.125, 0.2988], ["Ge", 0.375, 0.375, 0.2988], ["Ge", 0.125, 0.625, 0.2988], ["Ge", 0.375, 0.875, 0.2988], ["Ge", 0.625, 0.125, 0.2988], ["Ge", 0.875, 0.375, 0.2988], ["Ge", 0.625, 0.625, 0.2988], ["Ge", 0.875, 0.875, 0.2988], ["Ge", 0.0, 0.0, 0.2561], ["Ge", 0.25, 0.25, 0.2561], ["Ge", 0.0, 0.5, 0.2561], ["Ge", 0.25, 0.75, 0.2561], ["Ge", 0.5, 0.0, 0.2561], ["Ge", 0.75, 0.25, 0.2561], ["Ge", 0.5, 0.5, 0.2561], ["Ge", 0.75, 0.75, 0.2561], ["Ge", 0.125, 0.375, 0.2134], ["Ge", 0.375, 0.125, 0.2134], ["Ge", 0.125, 0.875, 0.2134], ["Ge", 0.375, 0.625, 0.2134], ["Ge", 0.625, 0.375, 0.2134], ["Ge", 0.875, 0.125, 0.2134], ["Ge", 0.625, 0.875, 0.2134], ["Ge", 0.875, 0.625, 0.2134], ["Ge", 0.0, 0.25, 0.1707], ["Ge", 0.25, 0.0, 0.1707], ["Ge", 0.0, 0.75, 0.1707], ["Ge", 0.25, 0.5, 0.1707], ["Ge", 0.5, 0.25, 0.1707], ["Ge", 0.75, 0.0, 0.1707], ["Ge", 0.5, 0.75, 0.1707], ["Ge", 0.75, 0.5, 0.1707], ["Ge", 0.125, 0.125, 0.128], ["Ge", 0.375, 0.375, 0.128], ["Ge", 0.125, 0.625, 0.128], ["Ge", 0.375, 0.875, 0.128], ["Ge", 0.625, 0.125, 0.128], ["Ge", 0.875, 0.375, 0.128], ["Ge", 0.625, 0.625, 0.128], ["Ge", 0.875, 0.875, 0.128], ["Ge", 0.0014, 0.0014, 0.0848], ["Ge", 0.2494, 0.25, 0.0836], ["Ge", 0.9966, 0.5007, 0.0826], ["Ge", 0.2425, 0.7543, 0.0866], ["Ge", 0.5, 0.0023, 0.088], ["Ge", 0.7439, 0.2563, 0.086], ["Ge", 0.5012, 0.4967, 0.0844], ["Ge", 0.7522, 0.7469, 0.0851], ["Ge", 0.1125, 0.3612, 0.0382], ["Ge", 0.3822, 0.1244, 0.0436], ["Ge", 0.1231, 0.8752, 0.0406], ["Ge", 0.3725, 0.6284, 0.0467], ["Ge", 0.6207, 0.3724, 0.0382], ["Ge", 0.8657, 0.1258, 0.0463], ["Ge", 0.6219, 0.8747, 0.0477], ["Ge", 0.8712, 0.627, 0.0378], ["Ge", 0.9502, 0.2624, 0.9977], ["Ge", 0.28, 0.979, 0.0044], ["Ge", 0.0174, 0.7348, 0.9968], ["Ge", 0.2184, 0.5272, 0.0108], ["Ge", 0.5282, 0.2127, 0.9976], ["Ge", 0.7356, 0.0049, 0.0058], ["Ge", 0.4817, 0.769, 0.0071], ["Ge", 0.7537, 0.491, 0.9946], ["O", 0.6215, 0.0931, 0.6738], ["O", 0.548, 0.1311, 0.7839], ["P", 0.8642, 0.9935, 0.6247], ["Ti", 0.4017, 0.7935, 0.7165], ["Ti", 0.5348, 0.0117, 0.8296], ["O", 0.93, 0.1577, 0.8446], ["O", 0.1277, 0.6266, 0.4406], ["O", 0.054, 0.3413, 0.7269], ["O", 0.9081, 0.4859, 0.6833], ["O", 0.7808, 0.5564, 0.6012], ["O", 0.1497, 0.5147, 0.776], ["O", 0.32, 0.57, 0.6176], ["O", 0.4902, 0.3262, 0.7531], ["O", 0.3225, 0.6866, 0.6871], ["O", 0.5347, 0.8281, 0.8071], ["O", 0.1346, 0.9582, 0.8244], ["O", 0.2075, 0.1644, 0.4539], ["O", 0.9614, 0.3696, 0.8181], ["O", 0.2928, 0.1435, 0.8806], ["O", 0.3556, 0.0267, 0.8141], ["O", 0.0275, 0.6655, 0.7384], ["O", 0.0618, 0.0483, 0.8961], ["O", 0.5165, 0.6927, 0.7377], ["O", 0.2421, 0.2887, 0.5215], ["O", 0.5755, 0.5944, 0.8757], ["Ti", 0.821, 0.728, 0.6091], ["P", 0.7744, 0.9378, 0.7844], ["O", 0.0083, 0.2659, 0.4941], ["O", 0.3362, 0.4864, 0.7276], ["O", 0.7735, 0.3026, 0.4707], ["Ti", 0.7521, 0.1107, 0.7018], ["O", 0.8283, 0.1004, 0.5987], ["Ti", 0.2131, 0.0424, 0.9111], ["O", 0.4682, 0.9715, 0.4691], ["O", 0.7277, 0.7638, 0.9112], ["O", 0.4937, 0.2528, 0.9487], ["O", 0.8289, 0.4566, 0.7615], ["O", 0.9743, 0.3108, 0.8909], ["Ti", 0.6074, 0.7145, 0.785], ["O", 0.4177, 0.2678, 0.822], ["O", 0.7578, 0.2384, 0.9138], ["Ti", 0.6194, 0.4797, 0.8414], ["P", 0.0038, 0.2739, 0.846], ["O", 0.7779, 0.8926, 0.6182], ["Ti", 0.9854, 0.9655, 0.8497], ["O", 0.4471, 0.9135, 0.6836], ["O", 0.6012, 0.5421, 0.5551], ["O", 0.2963, 0.2721, 0.6128], ["Ti", 0.2036, 0.3784, 0.7457], ["O", 0.5678, 0.1258, 0.8658], ["Ti", 0.6081, 0.6675, 0.9219], ["O", 0.0739, 0.1948, 0.5649], ["O", 0.1241, 0.5335, 0.6701], ["Ti", 0.9342, 0.2262, 0.5899], ["O", 0.7403, 0.7129, 0.5562], ["Ti", 0.8587, 0.5096, 0.8116], ["O", 0.9576, 0.8318, 0.8732], ["Ti", 0.3202, 0.9894, 0.5742], ["O", 0.7626, 0.0241, 0.7485], ["Ti", 0.5021, 0.5838, 0.5135], ["O", 0.2832, 0.7924, 0.4686], ["Ti", 0.778, 0.4266, 0.7127], ["O", 0.2225, 0.3352, 0.6809], ["O", 0.8034, 0.9265, 0.9682], ["O", 0.3524, 0.5768, 0.5291], ["Ti", 0.9966, 0.6535, 0.6833], ["O", 0.5409, 0.4992, 0.4696], ["O", 0.2256, 0.0675, 0.9653], ["O", 0.383, 0.1843, 0.6752], ["O", 0.3337, 0.7879, 0.8478], ["O", 0.2845, 0.8947, 0.9088], ["P", 0.5247, 0.2608, 0.7921], ["O", 0.4482, 0.7442, 0.9135], ["Ti", 0.1922, 0.3093, 0.5689], ["Ti", 0.4115, 0.8444, 0.4959], ["O", 0.13, 0.6271, 0.9859], ["O", 0.3893, 0.8665, 0.5484], ["O", 0.6952, 0.9808, 0.8186], ["Ti", 0.0398, 0.3883, 0.6761], ["O", 0.8431, 0.0053, 0.8935], ["O", 0.3131, 0.8603, 0.7546], ["Ti", 0.1301, 0.1545, 0.5029], ["O", 0.9916, 0.9638, 0.6155], ["O", 0.9557, 0.4835, 0.4688], ["O", 0.8663, 0.3841, 0.9768], ["O", 0.9922, 0.2914, 0.6362], ["Ti", 0.495, 0.4913, 0.7434], ["O", 0.4145, 0.4034, 0.6595], ["Ti", 0.8588, 0.8552, 0.9201], ["O", 0.7152, 0.5239, 0.9439], ["Ti", 0.2439, 0.5893, 0.5706], ["O", 0.7383, 0.8146, 0.7697], ["O", 0.9803, 0.6173, 0.8093], ["O", 0.1614, 0.7299, 0.7946], ["O", 0.1448, 0.4622, 0.5718], ["O", 0.7227, 0.6034, 0.8114], ["O", 0.7817, 0.452, 0.8596], ["O", 0.8595, 0.0363, 0.6693], ["P", 0.0834, 0.6316, 0.7794], ["O", 0.2214, 0.9336, 0.611], ["P", 0.3342, 0.2971, 0.6562], ["O", 0.5225, 0.7304, 0.4931], ["O", 0.9803, 0.7866, 0.95], ["O", 0.7785, 0.2668, 0.706], ["P", 0.3903, 0.8359, 0.887], ["O", 0.8685, 0.322, 0.5569], ["O", 0.0934, 0.7624, 0.6603], ["O", 0.0399, 0.0268, 0.4817], ["Ti", 0.8882, 0.3695, 0.5015], ["O", 0.4824, 0.9288, 0.8768], ["O", 0.963, 0.1689, 0.9568], ["Ti", 0.0986, 0.8266, 0.6111], ["O", 0.6285, 0.3281, 0.8097], ["O", 0.8833, 0.8763, 0.4426], ["O", 0.3856, 0.8756, 0.9856], ["P", 0.7349, 0.5764, 0.5581], ["Ti", 0.8944, 0.1527, 0.9063], ["O", 0.6363, 0.1065, 0.9839], ["O", 0.9464, 0.5448, 0.9125], ["O", 0.3682, 0.364, 0.4407], ["Ti", 0.4721, 0.0523, 0.6586], ["Ti", 0.2551, 0.8685, 0.8062], ["O", 0.9593, 0.7468, 0.5908], ["O", 0.4445, 0.0503, 0.6067], ["O", 0.6268, 0.1292, 0.4415], ["O", 0.1325, 0.2473, 0.84], ["O", 0.7996, 0.5155, 0.5244], ["O", 0.9005, 0.9403, 0.7997], ["Ti", 0.5947, 0.2383, 0.9038], ["O", 0.2436, 0.2565, 0.7729], ["O", 0.5676, 0.3739, 0.882], ["Ti", 0.8519, 0.4388, 0.9119], ["O", 0.5212, 0.5384, 0.7949], ["O", 0.568, 0.6771, 0.977], ["O", 0.6305, 0.4877, 0.7127], ["Ti", 0.2856, 0.1721, 0.8254], ["Ti", 0.2938, 0.5397, 0.6699], ["O", 0.8598, 0.7031, 0.6648], ["O", 0.2386, 0.0607, 0.5355], ["O", 0.175, 0.7278, 0.5746]]}, "definitions": "The barrier for holes is the channel's valence edge less the insulator's, and that for electrons is the insulator's conduction edge less the channel's. By our own rule, the glass's valence edge passes over one filled level for every 20 anions, which in oxides usually puts it 0.2 to 0.7 eV under the highest, and with nitrogen can put it further. Its conduction edge passes over up to as many empty levels that are spread over fewer than ten atoms.", "run_times": ["r²SCAN and HSE06 on the channel's crystal in our DFT code (8 atoms): 44 s on 16 vCPUs (Intel Xeon).", "melt, quench and vibrations of the glass with PET-MAD, 6 runs (93 atoms): 1,684 to 2,780 s each on 4 vCPUs (AMD EPYC).", "r²SCAN relaxation of the glass in our DFT code, 6 runs (93 atoms): 206 to 872 s each on 16 vCPUs (AMD EPYC, Intel Xeon).", "levels of the glass in our DFT code, once with HSE06 and twice with dielectric-dependent PBE0, 6 runs (93 atoms): 233 to 575 s each on 16 vCPUs (AMD EPYC, Intel Xeon).", "melt and quench of the insulator on the channel with PET-MAD, 10 runs (228 atoms): 474 to 2,053 s each on 16 vCPUs (AMD EPYC, Intel Xeon).", "r²SCAN relaxation of the stack in our DFT code, 10 runs (228 atoms): 266 to 1,125 s each on 16 vCPUs (AMD EPYC, Intel Xeon)."]}